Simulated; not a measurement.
{"formula": "Sr2Cu3AuAl4", "space_group": "P-4m2", "property": "orbital make-up of the electronic states", "method": {"name": "r²SCAN, with Löwdin's projections of the states", "program": "our DFT code", "known_error": "In our tests on 61 crystals, our DFT code and VASP agreed within 0.05 eV on a centre and 1 point on a share nine times in ten, but another choice of orbitals often changes a share by 10 to 60% of itself, and typically moves a centre by 0.1 eV, or by 0.3 for an early metal's d and 0.7 for a metal's p."}, "notes": ["Our DFT code projects the states on free atoms' orbitals, made orthogonal by Löwdin's method, and our own script averages over energy, so counts and shares are approximate.", "A shell's centre is the mean energy of the middle 80% of its filled states, over all its element's atoms, and its marks are the means around their 10% and 90% points. Its count includes its share of the bonds, so a formally empty shell has one too.", "Energies are from the Fermi level, and states are counted down to −12 eV, or −17 for Al 3p. A shell may have gaps between its marks, so its centre is a mean and needn't be a level. Weight in a distant band can pull a mark far out, and the centre too.", "Densities of states are of both spins, and are converged to about 5%, except beside narrow peaks and in dips. Those at the Fermi level are averaged over about 0.1 eV, so beside a steep edge they take in its tail.", "The rest of the states lies in shells that aren't named, such as most elements' outer s, or in no orbital, as between the atoms. Most metals' empty p shells aren't projected on, so their neighbours' counts and shares take in part of that weight.", "The empty d shell of Sr is projected on for the shares, and not for the counts.", "The d shell of Sr is wide enough to take in part of the neighbours' states, so its weight at the Fermi level can be too high.", "These states are calculated without spin–orbit coupling, which would split Au 5d."], "structure": {"cell": {"a": 4.339, "c": 10.471}, "sites": [["Sr", "2g", 0, 0.5, 0.2509], ["Cu", "1a", 0, 0, 0], ["Cu", "2g", 0, 0.5, 0.6269], ["Au", "1b", 0.5, 0.5, 0], ["Al", "1c", 0.5, 0.5, 0.5], ["Al", "1d", 0, 0, 0.5], ["Al", "2g", 0, 0.5, 0.8739]], "relaxed_in": "r²SCAN", "starting_structure": "a calculated one from the Alexandria database"}, "values": {"filled_shells": {"Cu 3d": {"electrons_per_atom": 9.7, "centre_eV": -3.25, "lower_mark_eV": -3.8, "upper_mark_eV": -2.7}, "Au 5d": {"electrons_per_atom": 9.6, "centre_eV": -5.5, "lower_mark_eV": -6.5, "upper_mark_eV": -4.0}, "Al 3p": {"electrons_per_atom": 2.6, "centre_eV": -2.47, "lower_mark_eV": -6.1, "upper_mark_eV": -0.3}}, "states_at_the_fermi_level_per_eV_per_atom": 0.45, "mean_states_per_eV_per_atom_in_ranges_from_the_fermi_level": {"−1.5 to 0 eV": 0.47, "−0.3 to 0 eV": 0.51, "0 to 0.3 eV": 0.42, "0 to 1.5 eV": 0.37}, "shares_at_the_fermi_level_percent": {"Al 3p": 51, "Sr 4d": 25, "Cu 3d": 6, "Au 5d": 2, "the rest": 16}, "states_at_the_fermi_level_per_eV_per_atom_of_its_element": {"Sr 4d": 0.57, "Cu 3d": 0.097, "Au 5d": 0.1, "Al 3p": 0.57}}, "ground_state": {"method": "r²SCAN", "program": "our DFT code", "energy_above_hull_meV_per_atom": 108, "magnetic_order": "none"}, "notes_on_the_results": {"notes": ["Within 1.5 eV of the Fermi level the density of states, per eV and atom and averaged over about 0.1 eV, is highest (0.61) at −0.45 eV. Within 1.5 eV of the Fermi level it is lowest (0.30) at the upper end of that range."]}, "run_times": {"this_property": ["Our DFT code, r²SCAN single point with density of states, 2 runs (10 atoms, 256 k-points, 1,575-point k-mesh for the density of states): 23 s each on 16 vCPUs (AMD EPYC).", "Of these, the runs added for the analysis of the shells (methods run: r²SCAN) used 6.1 vCPU-minutes.", "Of these, the runs added for the analysis of the Fermi level (methods run: r²SCAN) used 6.1 vCPU-minutes.", "A calculation may also rest on runs that weren't added for it."]}}